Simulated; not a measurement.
{"formula": "Co2SiO4", "space_group": "Pnma", "property": "relaxed structure and ground state", "method": {"name": "vdW-DF2", "program": "VASP 6.6.1", "in_general": "The crystal is relaxed with density functional theory in VASP, a plane-wave PAW code, using vdW-DF2, a nonlocal van der Waals functional, with spin. DFT starts from a learned potential's guess (PET-MAD or PET-OMat) where that lies near the starting structure, and from the starting structure too where the guess goes far. A few collinear magnetic orders are tried wherever a moment survives, and the relaxation keeps the starting symmetry unless such an order lowers it. All this is at 0 K, for perfectly ordered crystals, without zero-point energy, spin–orbit coupling or a Hubbard U. VASP gives the energies, forces and stresses, and our own optimiser moves the atoms and the cell, with the stress corrected for the finite cutoff.", "caveats": ["This functional's exchange is a GGA's, which makes a magnetic insulator's gap far too narrow, or closes it. In our test rev-vdW-DF2 gave NiCl₂ 1.0 eV, where HSE06 gave 4.2."]}, "notes": ["This functional's exchange is a GGA's, which makes a magnetic insulator's gap far too narrow, or closes it. In our test rev-vdW-DF2 gave NiCl₂ 1.0 eV, where HSE06 gave 4.2."], "structure": {"cell": {"a": 10.57, "b": 6.11, "c": 4.909}, "sites": [["Co", "4a", 0, 0, 0], ["Co", "4c", 0.2181, 0.25, 0.4935], ["Si", "4c", 0.4026, 0.25, 0.932], ["O", "4c", 0.0474, 0.25, 0.7136], ["O", "4c", 0.4078, 0.25, 0.2666], ["O", "8d", 0.1655, 0.5338, 0.2862]], "relaxed_in": "vdW-DF2", "starting_structure": "a measured one from the Crystallography Open Database", "before_relaxation": {"space_group": "Pnma", "cell": {"a": 10.3, "b": 6.003, "c": 4.782}, "sites": [["Co", "4a", 0, 0, 0], ["Co", "4c", 0.2235, 0.25, 0.4914], ["Si", "4c", 0.4051, 0.25, 0.9282], ["O", "4c", 0.0513, 0.25, 0.7156], ["O", "4c", 0.408, 0.25, 0.2671], ["O", "8d", 0.1642, 0.5336, 0.2817]]}}, "values": {"volume_Å3_per_atom": 11.32, "density_g_per_cm3": 4.4, "formation_energy_eV_per_atom": -1.807, "band_gap_eV": 0.32, "least_direct_gap_eV": 0.35, "magnetic_order": "antiferromagnetic", "net_spin_moment_μB_per_formula_unit": 0.0, "largest_atomic_spin_moment_μB": 2.47}, "measured": ["Measured at 300 K: a = 10.300 Å, b = 6.003 Å and c = 4.782 Å (Sazonov et al., Acta Crystallographica B, 2008; COD 2104226). The relaxed volume is 7.2% larger. In the measured cell, the relaxed fractional coordinates put every atom within 0.06 Å of its measured place."], "notes_on_the_results": {"notes": ["Relaxed Co₂SiO₄: space group Pnma, 28 atoms in the primitive cell, 11.32 Å³ per atom, 4.40 g/cm³", "Neighbours: Co1 has 6 O (4 at 2.14 and 2 at 2.25 Å) [CoO₆ octahedron, angles 73 to 107°]. Co2 has 6 O at 2.09 to 2.31 Å [CoO₆ octahedron, uneven bonds, angles 70 to 112°]. Si has 4 O (1 at 1.64, 2 at 1.67 and 1 at 1.69 Å) [SiO₄ tetrahedron, angles 102 to 116°]. O1 has 1 Si at 1.69 Å and 3 Co (1 at 2.10 and 2 at 2.14 Å). O2 has 1 Si at 1.64 Å and 3 Co (2 at 2.14 and 1 at 2.29 Å). O3 has 1 Si at 1.67 Å and 3 Co (1 at 2.09, 1 at 2.25 and 1 at 2.31 Å). The shortest Co–Si distance is 2.81 Å, Co–Co 3.05 Å and Si–Si 3.74 Å.", "Formation energy: −1.807 eV per atom, from ferromagnetic hcp Co (space group P6_3/mmc), Si (space group Fd-3m) and O₂ molecules.", "Magnetism: antiferromagnetic, with no net moment. Spins are parallel out to 3.35 Å, and opposed in all of the Co1–Co2 pairs at 3.68 Å and in all at 3.72 Å. The spins form alternating (001) layers, 2.5 Å apart. The moments within atomic spheres, whose radii are about 0.4 of each atom's shortest bond and so grow with it, are Co1 ±2.47, Co2 ±2.45, O1 ±0.06, O2 ±0.12, O3 ±0.03 μB.", "This is the lowest state found from 40 collinear starts. On one structure close to the final one, rougher runs with fewer k-points give the states these energies in meV per Co, by the share of pairs that are opposed: this order (none of Co1–Co1 at 3.05 Å, none of Co1–Co2 at 3.35 Å and all at 3.68 Å), −33; none of Co1–Co1 at 3.05 Å, all of Co1–Co2 at 3.35 Å and all at 3.68 Å, −28; none of Co1–Co1 at 3.05 Å, all of Co1–Co2 at 3.35 Å and none at 3.68 Å, −13.0; parallel, 0; all of Co1–Co1 at 3.05 Å, half of Co1–Co2 at 3.35 Å and half at 3.68 Å, +26. With each relaxed and with the full k-points, this state lies 32 meV per Co below parallel spins. In the list, the state at +26 is a metal.", "Band gap (vdW-DF2): 0.32 eV, indirect, from a point near k = (0.42, 0, 0.15) to the zone-boundary point k = (0, 0, 0.5). The least direct gap is 0.35 eV, at the zone-boundary point k = (0.5, 0, 0.5). Here k is in the reciprocal axes of the conventional cell."]}, "run_times": {"this_calculation": ["The learned potential PET-OMat, first guess at the structure, which DFT may not use (28 atoms): 12 s on 4 vCPUs (Intel Xeon).", "VASP, vdW-DF2 single point, 46 runs: from 1.7 min (28 atoms, 24 k-points, light settings) to 41 min (56 atoms, 24 k-points, spin-polarised, light settings) on 32 vCPUs, summing to 7.8 h.", "The learned potential PET-OMat, finite-difference Hessian to precondition DFT's relaxation, 6 runs (28 atoms): 8 to 15 s each on 4 vCPUs, summing to 70 s.", "VASP, vdW-DF2 relaxation, 6 runs (28 atoms, spin-polarised): from 9.4 min (36 k-points, 3 steps) to 2.2 h (64 k-points, 9 steps) on 32 vCPUs, summing to 6.5 h.", "VASP, vdW-DF2 single point with band energies (28 atoms, 64 k-points, bands at 220 k-points, spin-polarised): 44 min on 32 vCPUs (AMD EPYC).", "Together these used 481 vCPU-hours."]}}